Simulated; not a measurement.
{"formula": "NaCeIn2Br6", "space_group": "R3", "property": "magnetic ordering temperature, exchange couplings and magnons", "method": {"name": "r²SCAN+U (U = 1 eV on Ce) fit to collinear orders' energies, with a classical Monte Carlo", "program": "The DFT code and UppASD 6.0.2", "known_error": "Our tests had too few crystals with such spins to give its error."}, "notes": ["These values belong to the calculated collinear order, which may well not be the real one, and another order would have others.", "The couplings are from the energies of collinear orders, with the relaxed crystal held. 10 runs were made, in cells of up to 40 atoms. The k-meshes have 12 to 18 points.", "The remaining notes are on the crystal's structure and ground state.", "In our tests on UO₂, CeO₂ and CeF₃, the gap in r²SCAN+U was about 1 to 3 eV too narrow (against the measured gaps in Chen and Kaltsoyannis, J. Phys. Chem. C 126, 11426, 2022; Lukens et al., Chemical Science, 2023; and Itoh et al., Journal of Luminescence, 2009).", "r²SCAN+U can choose the wrong magnetic order, or give one to a crystal that really has none."], "caution": "Some of these results are doubtful; see the notes after them.", "structure": {"cell": {"a": 8.008, "c": 19.684}, "sites": [["Na", "3a", 0, 0, 0], ["Ce", "3a", 0, 0, 0.4957], ["In", "3a", 0, 0, 0.282], ["In", "3a", 0, 0, 0.7862], ["Br", "9b", 0.0844, 0.3457, 0.5708], ["Br", "9b", 0.0819, 0.7244, 0.0688]], "relaxed_in": "r²SCAN+U (U = 1 eV on Ce)", "starting_structure": "a calculated one from the Alexandria database"}, "values": {"curie_temperature_K": null}, "ground_state": {"method": "r²SCAN+U", "program": "dft", "energy_above_hull_meV_per_atom": 35, "magnetic_order": "ferromagnetic", "kind_of_order_is_decided_in_this_method": false}, "notes_on_the_results": {"notes": ["Because of the f moments of Ce, none of the figures below is given as a value.", "They are fitted to E = −Σ J e·e over pairs of unit vectors, so a positive J favours parallel spins. There are 2 couplings, out to 8.0 Å, which take in those of longer bonds. The fit misses the energies by 0.00 meV per spin, where those energies span 0.01 meV per spin. The spins are Ce 1.0 μB, by the orders' net moments. Spin–orbit coupling is left out, and the functional describes the f moments of Ce badly, so what follows may be far from the truth.", "No coupling reaches 0.01 meV, so its spins are as good as free, and there are no values.", "The remaining notes are on the crystal's structure and ground state.", "The magnetic order is undecided, since the lowest states are too close to rank with confidence. The spins lie 8.0 Å or more apart and hardly couple, so they would be paramagnetic at all but the lowest temperatures."]}, "run_times": {"this_property": ["r²SCAN+U single point, 8 runs (spin-polarised): from 17 s (20 atoms, 18 k-points) to 3.2 min (40 atoms, 12 k-points) on 16 vCPUs, summing to 10 min.", "r²SCAN+U single point, 2 runs (20 atoms, 16 k-points, spin-polarised): 84 s to 2.0 min each on 4 vCPUs (Intel Xeon).", "Together these used 2.9 vCPU-hours."]}}